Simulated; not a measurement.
{"formula": "SrMn(SeO4)2", "space_group": "R-3", "property": "band gap and magnetic moments under pressure", "method": {"name": "r²SCAN+U (U = 1.7 eV on Mn), from cells of slightly less and more volume with the shape and atoms relaxed, at 0 K", "program": "dft", "known_error": "In our tests of r²SCAN on nine mostly stiff crystals without moments, the gap's dE/d ln V was on average 1.0 eV from the measured one and its dE/dP 7 meV per GPa, though a soft crystal's error per GPa can be many times that, and those tests say nothing of a magnet's slopes."}, "notes": ["The remaining notes are on the crystal's structure and ground state.", "In our tests on oxides of divalent Mn or Ni, the gap in r²SCAN with a U was mostly too narrow, by up to 1.8 eV.", "r²SCAN+U can choose the wrong magnetic order, or give one to a crystal that really has none."], "caution": "The crystal's structure or ground state is in some doubt; see the notes after the results.", "values": {"gap_slope_with_pressure_meV_per_GPa": -21.3, "gap_slope_with_log_volume_eV": 1.2, "least_direct_gap_slope_with_log_volume_eV": 1.06, "log_moment_slope_with_log_volume": 0.0, "hydrostatic_bulk_modulus_GPa": 56.2}, "structure": {"cell": {"a": 5.021, "c": 21.846}, "sites": [["Sr", "3a", 0, 0, 0], ["Mn", "3b", 0, 0, 0.5], ["Se", "6c", 0, 0, 0.2483], ["O", "6c", 0, 0, 0.3237], ["O", "18f", 0.009, 0.3188, 0.7735]], "relaxed_in": "r²SCAN+U (U = 1.7 eV on Mn)", "starting_structure": "a calculated one from the Alexandria database"}, "ground_state": {"method": "r²SCAN+U", "program": "dft", "energy_above_hull_meV_per_atom": 81, "band_gap_eV": 2.81, "magnetic_order": "ferromagnetic", "kind_of_order_is_decided_in_this_method": false}, "notes_on_the_results": {"notes": ["With 2% less and more volume (steps of 0.02 in ln V), and the shape and atoms relaxed, in the same magnetic order, the pressure changes by +1.19 and −1.06 GPa, which is a bulk modulus of 56.2 GPa. Each 1% of volume changes a by 0.23% and c by 0.54%.", "The r²SCAN+U gap changes by −23 meV when squeezed and by +24 meV when stretched, so dE/d ln V is 1.20 eV and dE/dP is −21.3 meV per GPa.", "The least direct gap changes by −21 meV when squeezed and by +22 meV when stretched, so its dE/d ln V is 1.06 eV and its dE/dP is −18.8 meV per GPa.", "The integral of the spin density's size, which is 0.42 μB per atom, changes by −0.01% when squeezed and by +0.01% when stretched, so d ln m/d ln V is 0.00. The net moment doesn't change.", "The remaining notes are on the crystal's structure and ground state.", "The magnetic order is undecided, since the lowest states are too close to rank with confidence.", "The gap depends on the order: in r²SCAN+U and on the same k-points, another state, with opposed spins and no net moment, has a gap that is 0.12 eV wider."]}, "run_times": {"this_property": ["r²SCAN+U relaxation in a fixed cell, 5 runs (12 atoms, 256 k-points, spin-polarised): from 12 s (2 steps) to 21 s (5 steps) on 16 vCPUs (AMD EPYC), summing to 80 s.", "r²SCAN+U single point with band energies, 3 runs (12 atoms, 256 k-points, spin-polarised): from 10 s (bands at 32 k-points) to 12 s (bands at 50 k-points) on 16 vCPUs (AMD EPYC), summing to 34 s.", "Together these used 30 vCPU-minutes."]}}